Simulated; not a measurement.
{"formula": "ScNiPt2", "space_group": "P4/mmm", "property": "optical response and colour of a metal", "method": {"name": "r²SCAN", "program": "dft", "known_error": "In our tests on 21 metals, its reflectance near 633 nm missed the measured one by 4 percentage points in the median, but by 19 to 28 in copper, TiN and AuAl₂, and in an earlier test by 38 in VN."}, "notes": ["The spectrum is that of independent particles, without local fields or spin–orbit coupling. The free electrons' damping isn't calculated, but taken as 0.1 eV. The transitions between bands are smeared by 0.1 eV, and their lifetimes, which would smooth peaks and dips, are left out.", "A reflectance is a flat surface's at normal incidence, and the colour is that of its mirror reflection in daylight. They and ε are means over polarisations. The film is free-standing and has that mean ε, and the sunlight is AM1.5G. The sphere is far smaller than the wavelength, and a value for a range is a mean over photon energy.", "These are the figures of the magnetic order that is given, and can change much with that order. The plasma energy and colour can be far off if the moments are false.", "The lowest plasmon is taken as the first energy at which ε₁ rises through zero with an ε₂ under 2, or under 5 if that zero is sharp. The strongest peak of energy loss can lie far higher. Over 8 eV ε₁ often grazes zero, so the plasmon can be many eV wide, and another zero could have counted. Its energy hasn't been tested against measurement.", "The remaining notes are on the crystal's structure and ground state.", "r²SCAN can give a metal moments that are too large, or that the real one lacks, and can choose the wrong order."], "values": {"unscreened_plasma_energy_of_free_electrons_eV": 4.39, "least_unscreened_plasma_energy_over_polarisations_eV": 4.02, "polarisation_of_plasmon_and_onset": "across c", "lowest_plasmon_eV": 11.75, "interband_onset_eV": null, "reflectance_percent": {"450 nm": 62, "550 nm": 59, "633 nm": 58, "650 nm": 58}, "permittivity_at_633_nm": {"ε1": 10, "ε2": 33}, "interband_ε2": {"0.5 eV": 14, "0.75 eV": 23, "1 eV": 24, "1.25 eV": 22, "1.5 eV": 26, "2 eV": 33, "3 eV": 23, "5 eV": 7.6}, "colour_CIELAB": {"L*": 81, "a*": 1, "b*": -2, "C*": 2}, "sunlight_absorbed_by_an_opaque_piece_percent": 42, "daylight_through_a_10_nm_film_percent": 13, "width_of_hyperbolic_range_eV": 0.0, "absorption_of_a_small_sphere_in_water_um2_per_um3": {"400 to 700 nm": 8.7, "700 to 1350 nm": 3.2}, "mean_interband_ε2_from_800_to_2500_nm": 23}, "structure": {"cell": {"a": 3.937, "c": 3.805}, "sites": [["Sc", "1a", 0, 0, 0], ["Ni", "1c", 0.5, 0.5, 0], ["Pt", "2e", 0, 0.5, 0.5]], "relaxed_in": "r²SCAN", "starting_structure": "a calculated one from the Alexandria database"}, "ground_state": {"method": "r²SCAN", "program": "dft", "energy_above_hull_meV_per_atom": 0, "magnetic_order": "ferromagnetic"}, "notes_on_the_results": {"notes": ["The free electrons' plasma energy is 4.39 eV (4.6 across c and 4.0 along c). The plasmon is given for light polarised across c, where the crystal conducts best. That polarisation's ε₁ first rises through zero at 0.73 eV, but with an ε₂ of 30 that is too damped to count as a plasmon. The lowest zero that is sharp, or has little loss, is the plasmon at 11.75 eV.", "Up to 8 eV, the mean ε₂ of the transitions between bands has a local peak of 38 at 1.8 eV. For light polarised across c, the ε₂ of the transitions between bands is already over 1 at 0.3 eV, the lowest energy that is looked at, so no onset is given. A clear window, in which it stays under 1 just above the plasmon, is looked for only where the plasmon lies under 5 eV.", "The absorption of a small sphere of it in water has no strong, clear peak between 0.5 and 5 eV, but rises to 68 μm² per μm³ by 5 eV. The sphere's plasmon needs ε₁ near −3.5 and a small ε₂.", "From 2.30 eV to 2.64 eV, ε₁ is negative for one polarisation and positive for another, and that is the widest of several such stretches. But to count as hyperbolic it has to be larger in size than ε₂ in both, and no such range is 0.05 eV wide. Within that stretch it comes nearest at 2.44 eV, where ε is 6.0 + 29i across c and −3.5 + 28i along c."]}, "run_times": {"this_property": ["r²SCAN single point with independent-particle optics (4 atoms, 3,456 k-points, 72 bands, k·p interpolation between the k-points, spin-polarised): 2.7 min on 4 vCPUs (AMD EPYC)."]}}